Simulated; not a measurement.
{"formula": "Ca2MnIr3", "space_group": "R-3m", "property": "magnetic moments under pressure", "method": {"name": "r²SCAN, from cells of slightly less and more volume with the shape and atoms relaxed, at 0 K", "program": "dft", "known_error": "In our tests of r²SCAN on three strongly magnetic metals, the net moment's fall with pressure was within 12% of the measured one in two of them, but three times too small in YFe₂, and in 29 crystals whose d ln m/d ln V was 1 or more, another meta-GGA found no magnetic order in half, and typically differed by a factor of two in the rest."}, "notes": ["The values leave out spin–orbit coupling.", "The remaining notes are on the crystal's structure and ground state.", "r²SCAN can give a metal moments that are too large, or that the real one lacks, and can choose the wrong order."], "caution": "The crystal's structure or ground state is in some doubt; see the notes after the results.", "structure": {"cell": {"a": 5.446, "c": 12.493}, "sites": [["Ca", "6c", 0, 0, 0.3769], ["Mn", "3a", 0, 0, 0], ["Ir", "9d", 0.5, 0, 0.5]], "relaxed_in": "r²SCAN", "starting_structure": "a calculated one from the Alexandria database"}, "values": {"log_moment_slope_with_log_volume": 0.77, "hydrostatic_bulk_modulus_GPa": 137}, "ground_state": {"method": "r²SCAN", "program": "dft", "energy_above_hull_meV_per_atom": 0, "magnetic_order": "antiferromagnetic"}, "notes_on_the_results": {"notes": ["With 2% less and more volume (steps of 0.02 in ln V), and the shape and atoms relaxed, in the same magnetic order, the pressure changes by +2.86 and −2.62 GPa, which is a bulk modulus of 137 GPa. Each 1% of volume changes a by 0.29% and c by 0.43%.", "The integral of the spin density's size, which is 0.75 μB per atom, changes by −1.60% when squeezed and by +1.49% when stretched, so d ln m/d ln V is 0.77.", "The remaining notes are on the crystal's structure and ground state.", "In its magnetic order, a distortion strains the crystal by up to 0.3%, which is averaged out in the structure that is given."]}, "run_times": {"this_property": ["r²SCAN relaxation in a fixed cell, 7 runs (12 atoms, 420 k-points, spin-polarised): from 33 s (1 step) to 71 s (3 steps) on 16 vCPUs (AMD EPYC), summing to 5.9 min."]}}